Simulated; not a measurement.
{"formula": "SrSe2", "space_group": "C2/c", "property": "band gap", "method": {"name": "HSE06, without phonons or spin–orbit coupling, but for the values that name the coupling", "program": "dft", "known_error": "In our tests on 150 semiconductors to which it gave 1 to 4 eV, HSE06 missed the measured gap by 0.3 eV on average, and was up to about 1 eV too narrow in ionic ones."}, "notes": ["Coordinates of k are in the reciprocal axes of the conventional cell."], "structure": {"cell": {"a": 9.568, "b": 4.716, "c": 8.766, "beta": 119.12}, "sites": [["Sr", "4e", 0, 0.1253, 0.25], ["Se", "8f", 0.156, 0.3774, 0.0311]], "relaxed_in": "r²SCAN+rVV10", "starting_structure": "a calculated one from the Alexandria database"}, "values": {"band_gap_eV": 1.44, "gap_type": "indirect", "valence_top_at": "zone-boundary point k = (0.5, 0.5, −0.5)", "conduction_bottom_at": "zone-boundary point k = (1, 0, 0)", "least_direct_gap_eV": 1.49, "least_direct_gap_at": "zone-boundary point k = (0.5, 0.5, −0.5)", "band_gap_with_spin_orbit_eV": 1.41}, "ground_state": {"method": "r²SCAN+rVV10", "program": "dft", "energy_above_hull_meV_per_atom": 33, "band_gap_eV": 0.84, "magnetic_order": "none"}, "notes_on_the_results": {"notes": ["The gap with spin–orbit coupling is HSE06's, less the 0.03 eV that the coupling takes from the gap in r²SCAN on this structure.", "The remaining notes are on the crystal's structure and ground state.", "Another structure of this formula, one built by analogy in space group I4/mcm, lies 27 meV per atom below the crystal."]}, "run_times": {"this_property": ["HSE06 single point with band energies (6 atoms, 108 k-points, bands at 5 k-points): 19 s on 16 vCPUs (AMD EPYC).", "r²SCAN single point, 2 runs (6 atoms): 5 s (60 k-points) and 10 s (240 k-points) on 4 vCPUs (AMD EPYC).", "r²SCAN single point with band energies (6 atoms, 144 k-points, bands at 219 k-points): 11 s on 16 vCPUs (AMD EPYC).", "r²SCAN single point with band energies, 2 runs (6 atoms, 144 k-points): 8 s (bands at 15 k-points) and 10 s (bands at 38 k-points) on 4 vCPUs (AMD EPYC).", "r²SCAN+SOC single point with band energies (6 atoms, 108 k-points, with a search for the band edges over many further k-points): 11 s on 16 vCPUs (AMD EPYC).", "Together these used 13 vCPU-minutes.", "Of these, the runs added for a study of the band edges with spin–orbit coupling (methods run: r²SCAN, r²SCAN+SOC) used 8.1 vCPU-minutes.", "A calculation may also rest on runs that weren't added for it."]}}